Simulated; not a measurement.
{"step": "Al(C2H5)F* → Al(C2H5)* + F*", "face": "CoAl(110)", "about": "Part of a network of reactions for the thermal atomic layer deposition of CoAl on itself. The slab was cut from the crystal at rev-vdW-DF2's lattice (a = 2.839 Å), and is 6.2 Å thick, with its lowest 50% of atoms held and Al and Co outermost. It's the face that NiAl and RhAl have lowest in rev-vdW-DF2, and its surface energy is 5% above that of CoAl's own lowest, (210), at the middle of the film's range of chemical potentials. In rev-vdW-DF2's tests of this slab with Cl, CO and an adatom, a finer k-mesh than the energies' moved an energy of adsorption by up to 0.02 eV (0.8%), a wider cell (where the site was the same) by 0.006 eV (0.3%), and more held layers by 0.04 eV (1.9%), where the percentages are of those energies' mean size. The clean slab has no moment in rev-vdW-DF2, but r²SCAN+rVV10 has a magnetic state that is 41 meV an atom lower, which isn't used.", "method": "Plane-wave PAW DFT in our DFT code. rev-vdW-DF2 made the structures and vibrations, from starts that learned potentials proposed, and r²SCAN+rVV10, optB88-vdW and RPBE are single points on those structures. optB88-vdW is close kin to rev-vdW-DF2, so their agreement shows little, and RPBE has no dispersion, so it binds large fragments too weakly. A star marks what is adsorbed. Each fragment is alone in its cell on a clean face, where a film that grows is crowded and rough. Energies are electronic, with no zero-point energy unless they say so. The slab is Al32Co32, with its lowest 32 atoms held, in a cell of 0.91 nm² by 25 Å, with a dipole correction. Its k-mesh is 2×2 shifted for structures and 3×3 shifted for energies, which are extrapolated from a Gaussian smearing of 0.2 eV. Each energy had a search for lower electronic states. rev-vdW-DF2's also tested for a magnet, and the other methods have spin only where it found one. Wavenumbers are with the slab held still, so by the reduced mass the stretch of a bond to one of its atoms is too low, by up to about half where that atom is much the lighter. Reactants and products are each at their lowest found, and apart, from runs that aren't among those timed here. Atoms count as bonded within 1.22 times the sum of their covalent radii plus 0.1 Å, and hollows of different stacking aren't told apart.", "search": "The learned potential PET-MAD began 18 scans and 40 guesses with the bonds half made, and refined the lowest, which it also tried at 24 other places. Another learned potential climbed from 32 copies of the lowest tops. DFT tried 3 of the lowest paths, and a lower one may exist. Moves between sites and conformers are taken to be faster than the step. One calculator jumped between all these structures, which is the likely cause of any warning on its trajectory's energy.", "known_errors": ["Against 15 barriers of small molecules on Ru, Rh, Ir and NiAl, derived from measurements (three are those of functionals that match molecular beams, one of them RPBE), the mean absolute error was 0.41 eV (46% of the mean size) in rev-vdW-DF2, 0.50 (55%) in r²SCAN+rVV10, 0.35 (39%) in optB88-vdW and 0.16 (18%) in RPBE. On average rev-vdW-DF2 put the 7 from the gas 0.56 eV (77%) too low, the 5 splittings on the surface 0.29 eV (31%) too low and the 3 recombinations 0.28 eV (22%) too high. In rev-vdW-DF2, 29 differences between them of over 0.2 eV (0.87 on average) were 58% off, and 86% had the right sign. So rev-vdW-DF2 missed our pass mark (0.2 eV and 25%, with differences under 50% off and 85% right in sign). RPBE met it. Trends between faces are barely tested. No measured case had a halogen, a precursor or a large ligand, or was on Mo or a silicide.", "In all 26 whole reactions that were checked against tabulated enthalpies (of metal halides, carbonyls and RuO₄), all four methods put the way from the gaseous precursor to the film too far uphill, by a mean 1.6 to 1.9 eV a molecule (47% to 57% of the mean size). Their spread doesn't show this error, and how it's shared among the steps is unknown.", "A random 162 steps were searched again on PET-MAD alone, about three times as hard and from another seed. In rev-vdW-DF2 its top was over 0.1 eV lower (about 14% of a typical barrier) in 24, and that much higher in 11. Only 10 of the lower ones were converged saddles that lead to the products, and those were at most 0.5 eV lower.", "As a test of the program alone, VASP made r²SCAN+rVV10 single points on the same structures for 1099 steps of smaller fragments without spin. Its barriers differed from our DFT code's by a mean 0.004 eV (0.6% of their mean size), and by at most 0.03."], "outcome": "The top is a saddle that was converged on DFT's forces, with a negative curvature along its mode. DFT relaxations from its two sides gave the structures before and after it. Those could stop at 0.05 eV/Å, so either may be a shelf and no true minimum.", "top_above_the_reactants_eV": {"rev-vdW-DF2": 0.62, "r²SCAN+rVV10": 0.54, "optB88-vdW": 0.63, "RPBE": 0.59, "range": "0.09 eV, 15% of their mean size (0.09 eV without RPBE)"}, "reaction_energy_eV": {"rev-vdW-DF2": 0.56, "r²SCAN+rVV10": 0.42, "optB88-vdW": 0.59, "RPBE": 0.54, "range": "0.17 eV, 32% of their mean size (0.17 eV without RPBE)", "signs": "agree"}, "rates": {"about": "By transition-state theory, at kT/h over the highest in free energy of the top and the two sides, with no tunnelling, diffusion or count of equivalent paths. Where two fragments meet, a constant is per site, and is to be multiplied by both coverages. The adsorbate's atoms vibrate harmonically on a rigid slab, with imaginary modes and those under 50 cm⁻¹ raised to that, which understates the entropy of what is loosely bound.", "°C": [200, 300, 400], "forward": {"rev-vdW-DF2_zero_point_change_to_the_top_eV": -0.01, "rev-vdW-DF2_prefactor_over_the_top_at_300_°C_per_s": "6.8e+12", "log10_rate_constant_per_s": {"rev-vdW-DF2": [6.4, 7.5, 8.3], "r²SCAN+rVV10": [7.2, 8.2, 8.9], "optB88-vdW": [6.2, 7.4, 8.2], "RPBE": [6.7, 7.8, 8.5], "range": [1.0, 0.8, 0.7], "range_without_RPBE": [1.0, 0.8, 0.7]}}, "backward": {"rev-vdW-DF2_zero_point_change_to_the_top_eV": -0.01, "rev-vdW-DF2_prefactor_over_the_top_at_300_°C_per_s": "3.7e+12", "log10_rate_constant_per_s": {"rev-vdW-DF2": [12.1, 12.2, 12.2], "r²SCAN+rVV10": [11.4, 11.6, 11.8], "optB88-vdW": [12.2, 12.2, 12.3], "RPBE": [12.1, 12.2, 12.3], "range": [0.8, 0.6, 0.5], "range_without_RPBE": [0.8, 0.6, 0.5]}}}, "in_rev-vdW-DF2": {"apart": {"Al(C2H5)F*": "Al to 2 Al and 2 Co; F to 1 Al", "Al(C2H5)*": "Al to 2 Al and 2 Co", "F*": "F to 1 Al and 1 Co"}, "along_the_path": {"before": {"eV_against_the_top_on_the_structures_mesh": -0.59, "parting_Al1–F9_Å": 1.82, "bonded": "Al to 2 Al and 2 Co; F to 1 Al"}, "top": {"eV_against_the_top_on_the_structures_mesh": 0.0, "parting_Al1–F9_Å": 2.72, "bonded": "Al to 2 Al and 2 Co; F to 1 Al"}, "after": {"eV_against_the_top_on_the_structures_mesh": -0.02, "parting_Al1–F9_Å": 3.05, "bonded": "Al to 2 Al and 2 Co; F to 1 Al and 1 Co"}}, "at_the_top": {"bonds_to_the_slab_Å": {"Al1–Co(s)": [2.38, 2.42], "Al1–Al(s)": [2.71, 2.8], "F9–Al(s)": [1.79]}, "own_bonds_Å": {"Al1–C2": 1.96, "C2–H3": 1.1, "C2–H4": 1.1, "C2–C5": 1.54, "C5–H6": 1.1, "C5–H7": 1.1, "C5–H8": 1.1}, "bader_charge_e": 0.09, "bader_charges_e": {"Al1": 1.65, "C2": -0.68, "H3": -0.01, "H4": 0.0, "C5": 0.03, "H6": -0.02, "H7": -0.01, "H8": 0.0, "F9": -0.88}, "work_function_eV": {"clean": 5.0, "with_it": 4.82}, "d_band_centre_of_the_bonded_atoms_when_clean_eV": -0.72, "largest_move_of_a_slab_atom_Å": 0.11, "wavenumbers_cm-1": "119i 9i 58 71 93 108 162 201 227 282 439 589 612 900 929 975 1160 1210 1366 1388 1449 1454 2920 2930 2959 2984 3002", "structure_Å": "Al1 0.00 0.00 1.78; C2 0.07 0.13 3.74; H3 -0.80 0.72 4.07; H4 -0.07 -0.88 4.15; C5 1.38 0.76 4.25; H6 1.53 1.77 3.85; H7 1.39 0.83 5.35; H8 2.26 0.16 3.95; F9 2.39 -1.27 1.57; Al(s) 1.58 -1.25 -0.03; Al(s) -1.76 1.14 -0.07; Co(s) -0.87 -1.18 -0.13; Co(s) 0.73 1.10 -0.19"}}, "run_times": ["a search for a fragment's poses with the learned potential PET-MAD (73 atoms): 458 s on 16 vCPUs (AMD EPYC).", "a search for a step's saddles with the learned potential PET-MAD (73 atoms): 733 s on 16 vCPUs (AMD EPYC).", "rev-vdW-DF2 search for a saddle and its ends in our DFT code, with the learned potential PET-MAD choosing the steps (73 atoms): 419 s on 16 vCPUs (AMD EPYC).", "rev-vdW-DF2 relaxation of a slab in our DFT code (64 atoms): 17 s on 16 vCPUs (AMD EPYC).", "rev-vdW-DF2 single point on a slab in our DFT code, with a search for lower electronic states, 3 runs (64 to 73 atoms): 11 to 476 s each on 16 vCPUs (AMD EPYC, Intel Xeon).", "r²SCAN+rVV10 single point on a slab in our DFT code, with a search for lower electronic states, 2 runs (64 to 73 atoms): 66 to 134 s each on 16 vCPUs (AMD EPYC, Intel Xeon).", "optB88-vdW single point on a slab in our DFT code, with a search for lower electronic states, 2 runs (64 to 73 atoms): 23 to 104 s each on 16 vCPUs (AMD EPYC, Intel Xeon).", "RPBE single point on a slab in our DFT code, with a search for lower electronic states, 2 runs (64 to 73 atoms): 18 to 34 s each on 16 vCPUs (AMD EPYC, Intel Xeon).", "searches for saddles and their ends with a learned potential, and not DFT (73 atoms): 5 s on one shared H100.", "rev-vdW-DF2 force constants of an adsorbate by finite differences in our DFT code, 2 runs (73 atoms): 302 to 471 s each on 16 vCPUs (AMD EPYC, Intel Xeon)."]}